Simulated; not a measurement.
{"formula": "Ca2LaFe3O8", "space_group": "Pmc2_1", "property": "magnetic ordering temperature, exchange couplings and magnons", "method": {"name": "r²SCAN linear response, with a classical Monte Carlo", "program": "The DFT code and UppASD 6.0.2", "known_error": "On insulators it came within a fifth of the measured ordering temperature for 10 of 16 in our first test, but within a quarter for only 3 of 11 in a second, where it gave 0.5 to 5 times the measured one."}, "notes": ["The spins are turned slightly, with all the electrons free to relax, and the energy is mapped on E = −Σ J e·e over pairs of unit vectors, so a positive J favours parallel spins.", "The magnons are from linear spin-wave theory without anisotropy.", "The response is on a k-mesh of 30 points, with 572 empty bands and a smearing of 0.05 eV.", "The response leaves out the U with which the crystal was relaxed.", "The Curie–Weiss temperature is much rougher than an ordering temperature, and can have the wrong sign where couplings compete.", "A coupling's neighbours are the number of such pairs that an atom of its first site has, on average.", "With the same couplings, quantum spins S would have mean-field and Curie–Weiss temperatures (S + 1)/S times as large as these classical ones.", "For Cr, Mn, Fe and Ni, r²SCAN's couplings are about 1.1 to 1.7 times too strong (judging by Alaei et al., arXiv:2504.15764). Classical spins order too low, which partly hides that in the temperature.", "An element's sites are numbered as they come in the structure.", "The remaining notes are on the crystal's structure and ground state.", "In our tests on oxides, the gap in r²SCAN with a U missed measured ones by 0.5 eV on average, and was about as often too wide as too narrow.", "r²SCAN+U can choose the wrong magnetic order, or give one to a crystal that really has none."], "values": {"neel_temperature_K": 692, "mean_field_temperature_K": 1010, "curie_weiss_temperature_K": -963, "model_keeps_the_order": true, "magnon_bandwidth_meV": 115, "fastest_magnon_speed_km_per_s": 40, "mean_spins_with_what_they_induce_μB": {"Fe1": 4.71, "Fe2": 4.67}, "chief_couplings": [{"pair": "Fe1–Fe1", "distance_Å": 3.45, "neighbours": 2, "spins": "opposed", "J_meV": -75.1}, {"pair": "Fe1–Fe2", "distance_Å": 3.65, "neighbours": 2, "spins": "opposed", "J_meV": -49.3}, {"pair": "Fe1–Fe2", "distance_Å": 5.3, "neighbours": 2, "spins": "parallel", "J_meV": -1.3}, {"pair": "Fe2–Fe2", "distance_Å": 3.84, "neighbours": 2, "spins": "opposed", "J_meV": -51.4}, {"pair": "Fe2–Fe2", "distance_Å": 3.97, "neighbours": 1, "spins": "opposed", "J_meV": -40.2}, {"pair": "Fe2–Fe2", "distance_Å": 4.0, "neighbours": 2, "spins": "opposed", "J_meV": -31.3}]}, "structure": {"cell": {"a": 11.225, "b": 5.586, "c": 5.513}, "sites": [["Ca", "4c", 0.3158, 0.2269, 0], ["La", "2a", 0, 0.241, 0.0608], ["Fe", "2b", 0.5, 0.3145, 0.4804], ["Fe", "4c", 0.1768, 0.2601, 0.5332], ["O", "2a", 0, 0.3253, 0.5241], ["O", "2b", 0.5, 0.3788, 0.1379], ["O", "4c", 0.1485, 0.0244, 0.81], ["O", "4c", 0.2019, 0.4689, 0.2536], ["O", "4c", 0.358, 0.1708, 0.5684]], "relaxed_in": "r²SCAN+U (U = 2.5 eV on Fe)", "starting_structure": "a calculated one from the Open Quantum Materials Database"}, "ground_state": {"method": "r²SCAN+U", "program": "dft", "energy_above_hull_meV_per_atom": 0, "magnetic_order": "antiferromagnetic"}, "notes_on_the_results": {"notes": ["In this calculation it is an insulator. The moment on O5 (0.13 μB) counts as induced, and not as a spin.", "All of one atom's couplings add up to: Fe1 +254, Fe2 +264 meV. In such a sum each counts as positive where it favours this order. The model fades them out between 7 and 14 Å, and each sum is of the faded ones, though the chief couplings are given whole. In the model, parallel spins lie 255 meV per spin above this order, with the structure held.", "In the model this order is stable against every small turn, so no spiral, canting or other order lies lower."]}, "run_times": {"this_property": ["r²SCAN single point (56 atoms, 24 k-points, spin-polarised, light settings): 20 s on 16 vCPUs (AMD EPYC).", "r²SCAN single point with exchange couplings (56 atoms, 30 k-points, spin-polarised): 16 min on 32 vCPUs (AMD EPYC).", "UppASD, classical Heisenberg Monte Carlo temperature scan with the model's ground state and spin waves (12 spins and 1,164 couplings per cell, supercells of some thousands of spins): 48 s on 16 vCPUs (AMD EPYC).", "Together these used 8.7 vCPU-hours."]}}